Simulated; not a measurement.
{"formula": "Y2CoIr", "space_group": "Fm-3m", "property": "relaxed structure and formation energy", "method": {"name": "r²SCAN", "program": "our DFT code", "known_error": "On magnetic metals in our tests, it missed measured formation enthalpies by 0.08 eV per atom and volumes by 2% on average. Its competing phases and elements may have used any of our builds. Put on one zero, their energies agreed within 0.13 meV per atom in nine of ten, but about one magnetic run in fifty ended in another state."}, "notes": ["A learned potential took the relaxation's first steps, and DFT finished it. No distortion of lower symmetry was looked for, except any that an order of spins or orbitals brings, so the crystal may be unstable against one.", "The values with spin–orbit coupling rest on a further run, with no atom moved and the spins started along c. All the others leave it out. In our tests on six compounds, our DFT code and VASP differed by 0.01 eV per atom on average in the coupling's effect on the formation energy.", "The hull is built from a list of measured and predicted phases of these elements, in the same method. Most of those were relaxed by a learned potential and then loosely by DFT, which in a few left the potential's cell as it was.", "In our tests the cohesive energies of 22 transition metals missed by 0.4 eV per atom on average, and a compound carries its elements' errors in proportion.", "The states at the Fermi level are averaged over about 0.1 eV.", "The formation energy is relative to hcp Y (ferromagnetic in r²SCAN, unlike the real metal; the moments lower that metal by about 40 meV per Y atom), ferromagnetic fcc Co (lower in r²SCAN than its usual form) and fcc Ir.", "Our list of phases has no other structure of this formula, so none was compared.", "r²SCAN puts the magnetic metals Cr, Fe and Co too low in energy beside many of their compounds, so one that has been made can seem unstable, most of all where that element is among its competing phases. In our tests, the formation energies of CoSb, Co₂P, Zr₂Co, HfCo₂, FeGe, FeSi and Cr₃Si lay about 0.1 to 0.2 eV per atom above measured ones, but those of Pt's alloys with Cr or Fe (CrPt₃, FePt, FePt₃ and Fe₃Pt) lay about as far below.", "r²SCAN can give a metal moments that are too large, or that the real one lacks, and can choose the wrong order."], "caution": "Some of these results are doubtful; see the notes after them.", "values": {"formation_energy_eV_per_atom": -0.544, "energy_above_hull_meV_per_atom": 54, "cohesive_energy_eV_per_atom": 5.57, "band_gap_eV": 0.0, "states_at_fermi_level_per_eV_per_atom": 0.33, "unenhanced_sommerfeld_coefficient_mJ_per_K2_per_mol_of_atoms": 0.77, "density_g_per_cm3": 9.01, "volume_Å3_per_atom": 19.77, "magnetic_order": "antiferromagnetic", "kind_of_order_is_decided_in_this_method": true, "net_moment_μB_per_formula_unit": 0.0, "formation_energy_with_spin_orbit_eV_per_atom": -0.531, "band_gap_with_spin_orbit_eV": 0.0, "states_at_fermi_level_with_spin_orbit_per_eV_per_atom": 0.35, "dimensions_of_bonding": 3, "is_polar": false, "nearest_neighbours_Å": {"Y–Co": 2.95, "Y–Ir": 2.95}, "neighbours": {"Y": "4 Ir at 2.95 Å, 4 Co at 2.95 Å and 6 Y at 3.41 Å", "Co": "8 Y at 2.95 Å and 6 Ir at 3.41 Å", "Ir": "8 Y at 2.95 Å and 6 Co at 3.41 Å"}, "lowest_mixture_of_other_formulas": [{"formula": "Y5Ir3", "space_group": "P4/ncc", "share_of_atoms": 0.667, "formation_energy_eV_per_atom": -0.832, "structure_is_from": "the Materials Project"}, {"formula": "Y3Co8", "space_group": "Im-3m", "share_of_atoms": 0.293, "formation_energy_eV_per_atom": -0.14, "structure_is_by_analogy": true}, {"formula": "YCo11", "space_group": "I4_1/amd", "share_of_atoms": 0.04, "formation_energy_eV_per_atom": -0.06, "structure_is_from": "our own calculations"}], "energy_above_that_mixture_meV_per_atom": 54}, "structure": {"cell": {"a": 6.813}, "sites": [["Y", "8c", 0.25, 0.25, 0.25], ["Co", "4a", 0, 0, 0], ["Ir", "4b", 0.5, 0.5, 0.5]], "relaxed_in": "r²SCAN", "before_relaxation": {"source": "a calculated one from the Alexandria database", "space_group": "Fm-3m", "cell": {"a": 6.81}, "sites": [["Y", "8c", 0.25, 0.25, 0.25], ["Co", "4a", 0, 0, 0], ["Ir", "4b", 0.5, 0.5, 0.5]]}}, "notes_on_the_results": {"notes": ["The relaxed crystal is itself among the listed phases, one built by analogy.", "In its magnetic order, a distortion strains the crystal by up to 0.2%, which is averaged out in the structure that is given."]}, "run_times": {"relaxation_and_ground_state": ["The learned potential PET-OMat, first guess at the structure, which DFT may not use (4 atoms): 9 s on 4 vCPUs (AMD EPYC).", "Our DFT code, r²SCAN single point, 9 runs: from 5 s (4 atoms, 5×5×5 k-mesh, spin-polarised) to 33 s (16 atoms, 128 k-points, spin-polarised, light settings) on 4 vCPUs (Intel Xeon), summing to 2.2 min.", "Our DFT code, r²SCAN relaxation (4 atoms, 8×8×8 k-mesh, spin-polarised, 4 steps): 14 s on 4 vCPUs (Intel Xeon).", "Our DFT code, r²SCAN relaxation, 2 runs (spin-polarised, 4 steps): 7 s (4 atoms, 14×14×14 k-mesh) and 9 s (8 atoms, 500 k-points) on 16 vCPUs (AMD EPYC).", "Our DFT code, r²SCAN single point with band energies (8 atoms, 500 k-points, bands at 149 k-points, spin-polarised): 10 s on 16 vCPUs (AMD EPYC).", "Our DFT code, r²SCAN single point with density of states (8 atoms, 108 k-points, 864-point k-mesh for the density of states, spin-polarised): 10 s on 16 vCPUs (Intel Xeon).", "Our DFT code, r²SCAN+SOC single point with density of states (8 atoms, 108 k-points, 864-point k-mesh for the density of states): 19 s on 16 vCPUs (AMD EPYC).", "Together these used 25 vCPU-minutes."]}}